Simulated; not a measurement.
{"step": "AlCpI* → AlI* + (Cp)*", "abbreviations": {"Cp": "cyclopentadienyl, C5H5"}, "face": "RhAl(110)", "about": "Part of a network of reactions for the thermal atomic layer deposition of RhAl on itself. The slab was cut from the crystal at rev-vdW-DF2's lattice (a = 2.990 Å), and is 6.4 Å thick, with its lowest 50% of atoms held and Al and Rh outermost. In rev-vdW-DF2 it had the lowest surface energy of 8 endings of 5 low-index faces that aren't polar, each in its smallest cell, at chemical potentials midway between those of the film's equilibria with its two neighbouring solids. In rev-vdW-DF2's tests of this slab with Cl, CO and an adatom, a finer k-mesh than the energies' moved an energy of adsorption by up to 0.04 eV (2.3%), a wider cell (where the site was the same) by 0.009 eV (0.5%), and more held layers by 0.06 eV (3.7%), where the percentages are of those energies' mean size.", "method": "Plane-wave PAW DFT in our DFT code. rev-vdW-DF2 made the structures and vibrations, from starts that learned potentials proposed, and r²SCAN+rVV10, optB88-vdW and RPBE are single points on those structures. optB88-vdW is close kin to rev-vdW-DF2, so their agreement shows little, and RPBE has no dispersion, so it binds large fragments too weakly. A star marks what is adsorbed. Each fragment is alone in its cell on a clean face, where a film that grows is crowded and rough. Energies are electronic, with no zero-point energy unless they say so. The slab is Al32Rh32, with its lowest 32 atoms held, in a cell of 1.01 nm² by 25 Å, with a dipole correction. Its k-mesh is 2×2 shifted for structures and 3×3 for energies, which are extrapolated from a Gaussian smearing of 0.2 eV. Each energy had a search for lower electronic states. rev-vdW-DF2's also tested for a magnet, and the other methods have spin only where it found one. Wavenumbers are with the slab held still, so by the reduced mass the stretch of a bond to one of its atoms is too low, by up to about half where that atom is much the lighter. Reactants and products are each at their lowest found, and apart, from runs that aren't among those timed here. Atoms count as bonded within 1.22 times the sum of their covalent radii plus 0.1 Å, and hollows of different stacking aren't told apart.", "search": "The learned potential PET-MAD began 32 scans, and refined the lowest, which it also tried at 24 other places. Another learned potential climbed from 32 copies of the lowest tops. A second search began from a low pose of AlCpI* that DFT had relaxed. DFT tried 4 of the lowest paths, and a lower one may exist. Moves between sites and conformers are taken to be faster than the step. One calculator jumped between all these structures, which is the likely cause of any warning on its trajectory's energy.", "known_errors": ["Against 15 barriers of small molecules on Ru, Rh, Ir and NiAl, derived from measurements (three are those of functionals that match molecular beams, one of them RPBE), the mean absolute error was 0.41 eV (46% of the mean size) in rev-vdW-DF2, 0.50 (55%) in r²SCAN+rVV10, 0.35 (39%) in optB88-vdW and 0.16 (18%) in RPBE. On average rev-vdW-DF2 put the 7 from the gas 0.56 eV (77%) too low, the 5 splittings on the surface 0.29 eV (31%) too low and the 3 recombinations 0.28 eV (22%) too high. In rev-vdW-DF2, 29 differences between them of over 0.2 eV (0.87 on average) were 58% off, and 86% had the right sign. So rev-vdW-DF2 missed our pass mark (0.2 eV and 25%, with differences under 50% off and 85% right in sign). RPBE met it. Trends between faces are barely tested. No measured case had a halogen, a precursor or a large ligand, or was on Mo or a silicide.", "In all 26 whole reactions that were checked against tabulated enthalpies (of metal halides, carbonyls and RuO₄), all four methods put the way from the gaseous precursor to the film too far uphill, by a mean 1.6 to 1.9 eV a molecule (47% to 57% of the mean size). Their spread doesn't show this error, and how it's shared among the steps is unknown.", "A random 162 steps were searched again on PET-MAD alone, about three times as hard and from another seed. In rev-vdW-DF2 its top was over 0.1 eV lower (about 14% of a typical barrier) in 24, and that much higher in 11. Only 10 of the lower ones were converged saddles that lead to the products, and those were at most 0.5 eV lower.", "As a test of the program alone, VASP made r²SCAN+rVV10 single points on the same structures for 1099 steps of smaller fragments without spin. Its barriers differed from our DFT code's by a mean 0.004 eV (0.6% of their mean size), and by at most 0.03."], "outcome": "The top is a saddle that was converged on DFT's forces, with a negative curvature along its mode. DFT relaxations from its two sides gave the structures before and after it. Those could stop at 0.05 eV/Å, so either may be a shelf and no true minimum.", "top_above_the_reactants_eV": {"rev-vdW-DF2": 0.29, "r²SCAN+rVV10": 0.37, "optB88-vdW": 0.23, "RPBE": 0.2, "range": "0.17 eV, 62% of their mean size (0.14 eV without RPBE)"}, "reaction_energy_eV": {"rev-vdW-DF2": 0.07, "r²SCAN+rVV10": 0.15, "optB88-vdW": 0.0, "RPBE": -0.12, "range": "0.27 eV, of values near zero (0.15 eV without RPBE)", "signs": "differ, but only by RPBE's"}, "rates": {"about": "By transition-state theory, at kT/h over the highest in free energy of the top and the two sides, with no tunnelling, diffusion or count of equivalent paths. Where two fragments meet, a constant is per site, and is to be multiplied by both coverages. The adsorbate's atoms vibrate harmonically on a rigid slab, with imaginary modes and those under 50 cm⁻¹ raised to that, which understates the entropy of what is loosely bound.", "°C": [200, 300, 400], "forward": {"rev-vdW-DF2_zero_point_change_to_the_top_eV": -0.02, "rev-vdW-DF2_prefactor_over_the_top_at_300_°C_per_s": "2.0e+13", "log10_rate_constant_per_s": {"rev-vdW-DF2": [10.3, 10.9, 11.3], "r²SCAN+rVV10": [9.4, 10.2, 10.7], "optB88-vdW": [11.0, 11.4, 11.7], "RPBE": [11.3, 11.7, 12.0], "range": [1.9, 1.5, 1.3], "range_without_RPBE": [1.6, 1.2, 1.0]}}, "backward": {"rev-vdW-DF2_zero_point_change_to_the_top_eV": -0.02, "rev-vdW-DF2_prefactor_over_the_top_at_300_°C_per_s": "2.1e+12", "log10_rate_constant_per_s": {"rev-vdW-DF2": [10.1, 10.5, 10.8], "r²SCAN+rVV10": [10.2, 10.6, 10.9], "optB88-vdW": [10.1, 10.5, 10.8], "RPBE": [9.1, 9.7, 10.1], "range": [1.1, 0.9, 0.8], "range_without_RPBE": [0.1, 0.1, 0.1]}}}, "in_rev-vdW-DF2": {"apart": {"AlCpI*": "Al to 2 Al and 2 Rh; C to 1 Rh (×4); C to 1 Al", "AlI*": "Al to 2 Al and 2 Rh", "(Cp)*": "C to 1 Rh (×3)"}, "along_the_path": {"before": {"eV_against_the_top_on_the_structures_mesh": -0.25, "parting_Al1–C2_Å": 2.2, "bonded": "Al to 2 Al and 2 Rh; C to 1 Al; C to 1 Rh (×4)"}, "top": {"eV_against_the_top_on_the_structures_mesh": 0.0, "parting_Al1–C2_Å": 2.61, "bonded": "Al to 2 Al and 2 Rh; C to 1 Rh (×3)"}, "after": {"eV_against_the_top_on_the_structures_mesh": -0.14, "parting_Al1–C2_Å": 3.24, "bonded": "Al to 2 Al and 2 Rh; C to 1 Rh (×2); C to 1 Al and 1 Rh"}}, "at_the_top": {"bonds_to_the_slab_Å": {"Al1–Rh(s)": [2.44, 2.46], "Al1–Al(s)": [2.75, 2.93], "C4–Rh(s)": [2.38], "C6–Rh(s)": [2.31], "C8–Rh(s)": [2.29]}, "own_bonds_Å": {"C2–C4": 1.47, "C4–C6": 1.43, "C6–C8": 1.48, "C2–C10": 1.42, "C8–C10": 1.43, "Al1–I12": 2.53}, "bader_charge_e": 0.45, "bader_charges_e": {"Al1": 1.67, "C2": -0.31, "C4": -0.1, "C6": -0.16, "C8": -0.12, "C10": -0.06, "I12": -0.71}, "work_function_eV": {"clean": 5.05, "with_it": 4.76}, "d_band_centre_of_the_bonded_atoms_when_clean_eV": -1.61, "largest_move_of_a_slab_atom_Å": 0.16, "wavenumbers_cm-1": "138i 21 31 89 99 117 143 145 175 262 277 415 566 575 664 737 773 779 808 867 880 949 963 1020 1032 1047 1221 1284 1291 1359 1382 3022 3063 3091 3111 3112", "structure_Å": "Al1 0.00 0.00 1.81; C2 2.14 -1.29 2.58; H3 1.62 -0.66 3.31; C4 3.54 -1.04 2.25; H5 4.09 -0.17 2.60; C6 4.16 -2.32 2.02; H7 5.20 -2.52 2.30; C8 3.12 -3.35 2.11; H9 3.34 -4.37 2.44; C10 1.92 -2.68 2.51; H11 1.00 -3.19 2.80; I12 -0.86 0.60 4.11; Al(s) -1.87 1.27 -0.05; Al(s) 1.63 -1.21 -0.06; Rh(s) 0.75 1.24 -0.16; Rh(s) -0.95 -1.17 -0.14; Rh(s) 4.19 -1.25 -0.03; Rh(s) 2.50 -3.64 -0.08"}}, "doubts": ["Some of these results are doubtful; see the notes after them."], "notes_on_the_results": {"doubts": ["AlCpI* has a ring that lies on the slab, and holds its Al by only one carbon, so it's well on the way to splitting."]}, "run_times": ["a search for a fragment's poses with the learned potential PET-MAD (76 atoms): 498 s on 16 vCPUs (AMD EPYC).", "a search for a step's saddles with the learned potential PET-MAD, 2 runs (76 atoms): 1,042 to 1,385 s each on 16 vCPUs (AMD EPYC, Intel Xeon).", "rev-vdW-DF2 search for a saddle and its ends in our DFT code, with the learned potential PET-MAD choosing the steps, 3 runs (76 atoms): 476 to 1,906 s each on 16 vCPUs (AMD EPYC, Intel Xeon).", "rev-vdW-DF2 relaxation of a slab in our DFT code (64 atoms): 21 s on 16 vCPUs (AMD EPYC).", "rev-vdW-DF2 single point on a slab in our DFT code, with a search for lower electronic states, 3 runs (64 to 76 atoms): 12 to 377 s each on 16 vCPUs (AMD EPYC, Intel Xeon).", "r²SCAN+rVV10 single point on a slab in our DFT code, with a search for lower electronic states, 2 runs (64 to 76 atoms): 72 to 165 s each on 16 vCPUs (AMD EPYC).", "optB88-vdW single point on a slab in our DFT code, with a search for lower electronic states, 2 runs (64 to 76 atoms): 21 to 69 s each on 16 vCPUs (AMD EPYC).", "RPBE single point on a slab in our DFT code, with a search for lower electronic states, 2 runs (64 to 76 atoms): 18 to 82 s each on 16 vCPUs (AMD EPYC, Intel Xeon).", "searches for saddles and their ends with a learned potential, and not DFT (76 atoms): 8 s on one shared H100.", "rev-vdW-DF2 force constants of an adsorbate by finite differences in our DFT code, 2 runs (76 atoms): 973 to 1,419 s each on 16 vCPUs (Intel Xeon)."]}